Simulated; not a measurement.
{"formula": "HgTe", "space_group": "Fm-3m", "property": "electron–phonon coupling and superconductivity", "method": {"name": "An attempt at harmonic phonons and their coupling to the electrons by linear response in PBEsol, with spin–orbit coupling, and then at the isotropic Eliashberg equations, with an assumed μ* of 0.13, the conventional value (arXiv:cond-mat/9604124), which we take at the phonons' root mean square energy", "program": "dft", "known_error": "In our tests on 11 heavy superconductors it gave 0.4 to 3.4 times the measured transition temperatures, and typically 0.8 times. Those runs had passed the checks that this one failed."}, "notes": ["The second relaxation and the linear response have no dispersion forces.", "The second relaxation has no spin–orbit coupling.", "It's in PBEsol since we don't run r²SCAN's linear response with spin–orbit coupling.", "The remaining notes are on the crystal's structure and ground state.", "A real form can lie above another if it is made at high pressure or temperature. DFT can also misrank two forms, as r²SCAN puts rutile above anatase, and hcp Co above bcc."], "caution": "Some of these results are doubtful; see the notes after them.", "structure": {"cell": {"a": 6.045}, "sites": [["Hg", "4a", 0, 0, 0], ["Te", "4b", 0.5, 0.5, 0.5]], "relaxed_in": "r²SCAN+rVV10", "starting_structure": "a calculated one from the Materials Project"}, "values": {"electron_phonon_coupling_lambda": null, "superconducting_temperature_K": null}, "ground_state": {"method": "r²SCAN+rVV10", "program": "dft", "energy_above_hull_meV_per_atom": 94, "magnetic_order": "none"}, "notes_on_the_results": {"notes": ["No value is given. In PBEsol it has an imaginary harmonic phonon, of 2.7i meV at q = (0.33, 0.33, 0) in the reciprocal axes of the cell that is given. The crystal may distort, or be held by its atoms' own motion, or the functional may be wrong. A mode this small can also come from too few k-points. In that phonon, Te has 95% of the atoms' mean square displacement. Of the mean square motion between Te and its nearest neighbours (Hg), 37% is along the bonds and the rest across them. The run stops at the first phonon past about 2.5i meV, so any that it hadn't reached may be more strongly imaginary. There were 4 runs, in which the phonons' mesh, the k-points and the Fermi surface's mesh stood for supercells of the following widths. At 13, 38 and 102 Å, some phonons came out imaginary between the calculated wavevectors. At 17, 34 and 110 Å, the same happened. At 21, 42 and 110 Å, some phonons came out imaginary between the calculated wavevectors, and λ was 1.03. At 25, 51 and 110 Å, a calculated phonon was imaginary, at 2.7i meV. The last run that gave numbers is the one at 21, 42 and 110 Å.", "The run's numbers follow all the same. They may be far off.", "The DFT code relaxed the crystal again in PBEsol, where its volume is 2.1% smaller. Linear response gave its harmonic phonons and their coupling to the electrons, with spin–orbit coupling, on a mesh that stands for a supercell 21 Å wide. The electrons' smearing of 0.4 eV, with which the phonons were calculated, can hide a weak charge-density wave. For the sums over the Fermi surface, the phonons and their coupling were interpolated onto a much denser mesh.", "Coupling: λ = 1.03, with 0.55 states per eV per atom at PBEsol's Fermi level. The phonons that couple have a logarithmic mean of 6.0 meV and a root mean square of 7.5 meV, so λ⟨ω²⟩ = 59 meV². That product goes inversely as the mass of the atoms that move, so it weighs light atoms most, and compares the strength of scattering only between crystals of like masses. The highest phonon is 15.8 meV.", "Phonons under 5.4 meV give half of λ. By wavevector, the 26% of the zone that couples most strongly gives half. The three lowest of the 6 branches give 71%. By the atoms that move, Hg gives 0.37 and Te gives 0.66.", "Transition: the isotropic Eliashberg equations give 4.3 K with an assumed repulsion of μ* = 0.13 at the phonons' root mean square energy, 5.1 K with 0.10 and 3.5 K with 0.16. McMillan's formula gives 4.4 K, and Allen and Dynes's 4.6 K.", "The anisotropic equations, which let the gap vary over the Fermi surface as it can in a clean crystal, and follow the density of states away from the Fermi level, give 4.8 K. At a quarter of that temperature, the middle 90% of the states at the Fermi level have gaps of 0.57 to 1.04 meV, a spread of 62% of their mean.", "The coupling makes the electrons 1 + λ = 2.03 times as heavy, and with that their heat capacity over the temperature is γ = 5.30 mJ/(mol K²) per formula unit. The bands alone give a plasma energy of E = 6.5 eV and a Fermi speed of v = 0.89 × 10⁶ m/s, in the mean over directions. Without defects, the London penetration depth is then ħc√(1 + λ)/E = 43 nm. Mitrović's fit gives a superconducting gap of Δ = 0.711 meV for the isotropic transition, and so a coherence length of ħv/(πΔ(1 + λ)) = 130 nm.", "With an eighth of the points on the mesh for the Fermi surface, λ comes out 1% higher, and the transition within 0.1 K. The full mesh's density of states is within 3% of the converged one. These numbers are from the run at 21, 42 and 110 Å. The usual correction of the interpolated phonons, from a finer mesh of k-points, couldn't be had, so they are interpolated plainly, which can put λ a fifth or more off.", "The remaining notes are on the crystal's structure and ground state.", "The crystal's relaxation moved far from the starting structure.", "The crystal's relaxation began in space group Cmcm with 4 atoms in the primitive cell, and ended within 0.03 Å of the higher symmetry of space group Fm-3m.", "The crystal lies 94 meV per atom above another structure of this formula, a measured one (COD 1537778) in space group F-43m."]}, "run_times": {"this_property": ["PBEsol single point (2 atoms, 6×6×6 k-mesh): 5 s on 4 vCPUs (AMD EPYC).", "PBEsol relaxation, 2 runs (2 atoms, 4 steps): 7 s (12×12×12 k-mesh) and 9 s (16×16×16 k-mesh) on 4 vCPUs (AMD EPYC).", "PBEsol+SOC DFPT electron–phonon coupling with its ground state, Boltzmann resistivity and Eliashberg equations, stopped early after an imaginary phonon (2 atoms, 9×9×9 k-mesh, 3×3×3 q-mesh): 5.7 min on 16 vCPUs (AMD EPYC).", "PBEsol+SOC DFPT electron–phonon coupling with its ground state, Boltzmann resistivity and Eliashberg equations, stopped early after an imaginary phonon, 2 runs (2 atoms): 7.4 min (8×8×8 k-mesh, 4×4×4 q-mesh) and 12 min (12×12×12 k-mesh, 6×6×6 q-mesh) on 60 vCPUs (Intel Xeon).", "PBEsol+SOC DFPT electron–phonon coupling with its ground state, Boltzmann resistivity and Eliashberg equations (2 atoms, 10×10×10 k-mesh, 5×5×5 q-mesh, 26×26×26 fine k- and q-mesh): 22 min on 60 vCPUs (Intel Xeon).", "Together these used 42 vCPU-hours."]}}